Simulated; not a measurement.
{"formula": "MgBeTe2", "space_group": "I-42d", "property": "dielectric response", "method": {"name": "r²SCAN perturbation theory for the field, and r²SCAN+rVV10 finite displacements for the vibrations, at 0 K", "program": "dft", "known_error": "In our tests against measurements, in r²SCAN, electronic permittivities of main-group and closed-shell compounds were typically 4% too high (65 crystals), and static ones under 20 were 4% off (85, mostly measured at room temperature)."}, "notes": ["The indices and the reflectance, at normal incidence, hold well below the gap and above the vibrations, and the polarisability is by Clausius and Mossotti's relation. A single permittivity is a mean over directions, and the single index and the reflectance follow from the mean electronic permittivity. The principal indices are listed lowest first, and the birefringence is their spread.", "Tensors have x along a and y in the plane of a and b, and a Born tensor is that of the atom at its site's listed position, with a row for each direction of the field.", "The listed frequencies are harmonic, at Γ and transverse, with each degenerate set given once. Stability away from Γ wasn't calculated.", "The static permittivity is for a cell that keeps its shape, so it leaves out any part from a piezoelectric strain.", "The values leave out spin–orbit coupling.", "The remaining notes are on the crystal's structure and ground state.", "The gap in r²SCAN+rVV10 is typically 20 to 30% too narrow, by our tests.", "With spin–orbit coupling a gap in r²SCAN+rVV10 is usually too narrow, so it needn't be nearer the real one than the gap without."], "values": {"static_permittivity": 8.07, "electronic_permittivity": 5.96, "ionic_permittivity": 2.11, "refractive_index": 2.44, "principal_refractive_indices": [2.431, 2.445, 2.445], "birefringence": 0.014, "reflectance_below_the_gap": 0.175, "electronic_polarisability_Å3_per_formula_unit": 16.3, "static_permittivity_tensor": [[8.08, 0, 0], [0, 8.08, 0], [0, 0, 8.05]], "electronic_permittivity_tensor": [[5.98, 0, 0], [0, 5.98, 0], [0, 0, 5.91]], "born_charges_e": [{"site": "Mg", "mean": 1.92, "tensor": [[2.02, 0.04, 0], [-0.04, 2.02, 0], [0, 0, 1.72]]}, {"site": "Be", "mean": 1.63, "tensor": [[1.56, -0.04, 0], [0.04, 1.56, 0], [0, 0, 1.75]]}, {"site": "Te", "mean": -1.77, "tensor": [[-1.75, 0, 0], [0, -1.83, 0.22], [0, 0.17, -1.74]]}], "infrared_active_frequencies_cm-1": [68, 98, 102, 232, 256, 262, 394, 402, 430], "permittivity_that_each_adds": [0.0, 0.04, 0.05, 0.31, 0.14, 0.7, 0.16, 0.37, 0.34], "other_optical_frequencies_cm-1": [100, 125, 128, 141, 248, 456], "highest_polar_longitudinal_frequency_cm-1": 453}, "structure": {"cell": {"a": 6.129, "c": 11.684}, "sites": [["Mg", "4a", 0, 0, 0], ["Be", "4b", 0, 0, 0.5], ["Te", "8d", 0.294, 0.25, 0.125]], "relaxed_in": "r²SCAN+rVV10", "starting_structure": "a calculated one, made by putting other elements into a structure from the Materials Project or the Crystallography Open Database and relaxing it with the learned potential PET-OMat"}, "ground_state": {"method": "r²SCAN+rVV10", "program": "dft", "energy_above_hull_meV_per_atom": 38, "magnetic_order": "none"}, "notes_on_the_results": {"notes": ["Of the 2.11 that the ions add to the mean permittivity, 0.70 comes from the vibration at 262 cm⁻¹ (kinetic energy 88% Mg and 11% Te), 0.37 from that at 402 cm⁻¹ (93% Be) and 0.34 from that at 430 cm⁻¹ (97% Be). The lowest vibration that adds 0.1 or more is at 232 cm⁻¹ (79% Mg and 21% Te), and adds 0.31. The polar vibrations' mean frequency, weighted by what each adds and taken over inverse squares, is 295 cm⁻¹. That leaves out those under 232 cm⁻¹, which together add only 0.10.", "The lowest optical vibration's kinetic energy is 87% Te and 12% Mg, and the highest one's 96% Be."]}, "run_times": {"this_property": ["r²SCAN+rVV10 finite-difference Γ-point phonons with their ground state (8 atoms, 75 k-points): 2.0 min on 4 vCPUs (Intel Xeon 6975P-C).", "r²SCAN DFPT permittivity and Born charges with their ground state (8 atoms, 75 k-points, further k-points of its own for the field's response): 8 s on 16 vCPUs (AMD EPYC).", "Together these used 10 vCPU-minutes."]}}